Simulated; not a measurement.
{"property": "adsorption energy", "adsorbate": "Ge(hmds)2", "adsorbate_name": "bis(bis(trimethylsilyl)amido)germanium", "adsorbate_formula": "C12H36GeN2Si4", "surface": "bare Cu(111)", "series": ["Adsorption of compounds of Ge on bare Cu(111), changing the ligands"], "definition": "The energy of the slab with one adsorbate, less those of the relaxed clean slab and the free adsorbate, so that a negative one means binding. It has no zero-point, thermal or spin–orbit term.", "method": "Plane-wave PAW DFT, with a dipole correction and Gaussian smearing of 0.2 eV, extrapolated to none. r²SCAN+rVV10 relaxed the slabs at a cutoff of 570 eV with a shifted 2×2 mesh, and their energies are single points with a shifted 3×3 mesh. rev-vdW-DF2 and vdW-DF2 each relaxed the lowest structure and its references again, with no search of its own (so a looser form may be lower in it) and with the slab scaled to its own lattice, at 510 eV (570 for vdW-DF2). The free adsorbate is in a box, at Γ with 0.01 eV of smearing, relaxed from a conformer that the learned potential OrbMol chose. The DFT code's cutoffs are the middle of a smooth edge, and its single points have its search for lower electronic states. The slab's runs have no spin.", "slab": "The slab was cut from the bulk crystal, with 4 atomic layers. The lowest 2 are held at the bulk's places. Its pattern was then repeated in a wider cell. Its cell has 108 Cu, and one adsorbate on one side, which is 0.67 per nm².", "search": "The learned potential PET-MAD with D3 and another learned potential proposed poses from 240 starts and 48 further moves. DFT took a few steps in 10 trials, and went on to relax 3. The search was for the whole molecule, and didn't look for its reactions, whose products may lie much lower. Starts were put in contact, so a barrier may lie between the gas and a structure here.", "known_errors": "Against 16 measured energies of NH₃ and small organic molecules on Cu, Ag, Au and Pt, r²SCAN+rVV10 failed our check. It missed them by 0.22 eV on average (31% of their mean), always binding too strongly, and changes between like cases by 0.22 eV (42%). The other methods' errors in the energies were 11% in rev-vdW-DF2, 34% in vdW-DF2 and 55% in RPBE (4 cases). None of those adsorbates had Ge or Si. Against the RPA on its own structures, on Cu, Ru, Mo and TiN, r²SCAN+rVV10 bound molecules more strongly by 0.42 eV on average (44%, in 38 cases), and atoms and radicals by 0.45 eV (12%, in 17). rev-vdW-DF2 did so by 21% and 13%. In 70 random cases, two searches that were at least as thorough as this one differed by over 0.05 eV in five (by up to 1.2 eV, or about 50%), and in a sixth only one of them found a minimum with the molecule whole. So a lower structure is missed in a few per cent or more. In 25 cases, 1.3 to 2 times the area moved the energy by 0.02 eV on average (1%), and 0.19 at most. On ten metallic faces two more held layers moved CO's and O's energies by 0.06 eV on average (2%), and by 0.13 at most.", "adsorption_energy_eV": {"r²SCAN+rVV10": -2.18, "rev-vdW-DF2": -1.52, "vdW-DF2": -0.78}, "agreement": "The 3 functionals agree on the sign. They span 1.40 eV, or 64% of r²SCAN+rVV10's value.", "log10_of_the_desorption_rate_per_s": {"about": "Only an estimate, which takes the binding energy for the barrier. Its prefactor of 1e16 per second is assumed, and could be off by two or three powers of ten. Each 0.1 eV of error in the energy is about another, and r²SCAN+rVV10 mostly binds too strongly, so the true rate is probably higher, and may lie outside the range. A reaction may come first.", "150 °C": {"r²SCAN+rVV10": -10, "range_over_the_functionals": [-10, 7]}, "300 °C": {"r²SCAN+rVV10": -3, "range_over_the_functionals": [-3, 9]}}, "in_r²SCAN+rVV10": {"geometry": {"about": "A bond here is a distance within 0.4 Å of the sum of two covalent radii, or 0.3 Å with H.", "binding": "Its Ge is bonded to 2 Cu of the surface.", "bonds_to_the_surface": {"adsorbate Ge (which had bonds to 2 N) to surface Cu": {"ang": [2.43, 2.43], "bond_index_ICOBI": [0.37, 0.36]}}, "height_of_its_lowest_Ge_over_the_outermost_Cu_ang": 2.17, "its_most_changed_bonds_free_and_adsorbed_ang": {"Ge–N": [[1.883, 1.907], [1.883, 1.906]], "Si–C": [[1.871, 1.887], [1.871, 1.886], [1.872, 1.882], [1.872, 1.882]], "Si–N": [[1.749, 1.761], [1.749, 1.761], [1.756, 1.763], [1.756, 1.763]]}, "angles_free_and_adsorbed_deg": {"at its bonded Ge": [[105.5], [108.2]]}, "largest_move_in_the_slab_but_for_H_ang": {"Cu": 0.1}, "shortest_distance_to_its_periodic_images_ang": 3.68}, "parts_of_the_energy_eV": {"straining_the_slab": 0.06, "straining_the_adsorbate": 0.96, "between_its_periodic_images_without_the_slab": -0.06, "joining_the_two_in_those_shapes": -3.14}, "rVV10's_term_within_the_whole_eV": -1.42, "bader_charges_e": {"net_on_the_adsorbate's_atoms": -0.08, "at_its_closest_bonds_before_and_after": {"adsorbate Ge (which had bonds to 2 N)": [1.1, 1.1], "surface Cu": [-0.03, -0.06]}}, "dipole_of_the_free_adsorbate_debye": 0.3, "work_function_clean_and_covered_eV": [4.94, 4.12], "d_band_centre_of_the_clean_site_from_the_fermi_level_eV": {"Cu": -2.6}, "other_relaxed_structures": [{"binding": "Its Ge is bonded to 2 Cu of the surface.", "closest_bonds": ["adsorbate Ge (which had bonds to 2 N) to surface Cu, 2.44 Å", "adsorbate Ge (which had bonds to 2 N) to surface Cu, 2.45 Å"], "energy_from_the_same_zero_eV": -2.08}], "structure": {"about": "In Å, from the slab's nearest atom, with z along the outward normal.", "cell_ang": [[13.081, 0.0, 0.0], [-6.541, 11.329, 0.0], [0.0, 0.0, 30.0]], "adsorbate": ["Ge -3.30 0.66 2.18", "C -5.50 0.96 5.68", "Si -5.63 1.80 4.02", "C -6.55 3.43 4.21", "C -6.80 0.83 2.93", "N -4.04 2.02 3.29", "Si -3.21 3.48 3.81", "C -1.39 3.53 3.42", "C -3.30 3.72 5.68", "C -3.98 5.03 3.05", "H -6.48 0.73 6.09", "H -4.96 1.57 6.41", "H -4.95 0.01 5.59", "H -7.54 3.18 4.62", "H -6.71 3.90 3.24", "H -6.10 4.16 4.88", "H -7.68 0.51 3.51", "H -7.18 1.50 2.15", "H -6.39 -0.06 2.45", "H -0.80 2.82 4.00", "H -1.04 4.53 3.68", "H -1.16 3.38 2.36", "H -4.31 3.86 6.06", "H -2.73 4.63 5.91", "H -2.84 2.90 6.23", "H -4.55 5.63 3.77", "H -3.21 5.67 2.62", "H -4.68 4.76 2.24", "C -5.21 -2.21 3.43", "Si -3.38 -2.16 3.82", "C -3.30 -2.40 5.68", "C -2.61 -3.71 3.05", "N -2.56 -0.69 3.30", "Si -0.96 -0.48 4.02", "C -1.10 0.37 5.68", "C -0.05 -2.11 4.22", "C 0.21 0.49 2.94", "H -5.56 -3.21 3.69", "H -5.79 -1.49 4.00", "H -5.44 -2.07 2.36", "H -2.29 -2.53 6.07", "H -3.86 -3.31 5.92", "H -3.76 -1.58 6.23", "H -2.06 -4.31 3.77", "H -1.90 -3.44 2.25", "H -3.39 -4.34 2.61", "H -1.63 1.31 5.59", "H -1.65 -0.24 6.41", "H -0.11 0.58 6.10", "H -0.50 -2.84 4.88", "H 0.12 -2.58 3.25", "H 0.94 -1.86 4.63", "H 0.59 -0.18 2.16", "H 1.09 0.80 3.52", "H -0.19 1.38 2.46"], "nearest_atoms_of_the_slab": ["Cu 0.00 0.00 0.00", "Cu -6.57 1.26 0.00", "Cu -4.38 5.05 0.01", "Cu -2.19 -3.78 0.01", "Cu -2.18 1.27 0.11", "Cu -4.38 -0.01 0.11", "Cu -2.18 3.79 -0.01", "Cu -4.38 -2.52 -0.01", "Cu -0.01 2.53 -0.01", "Cu -6.56 -1.26 -0.02", "Cu -8.74 2.53 -0.01", "Cu -4.38 -5.04 -0.01", "Cu -2.19 6.30 -0.01", "Cu 2.18 -1.26 -0.01", "Cu -4.38 2.53 0.05", "Cu 2.18 1.27 -0.01", "Cu -8.75 0.00 -0.01", "Cu -6.56 3.79 0.00", "Cu -2.18 -1.27 0.04", "Cu 0.00 -2.52 0.00", "Cu -0.01 5.05 0.00", "Cu -6.56 -3.78 0.00", "Cu -6.56 6.30 0.00", "Cu -4.37 7.56 0.00", "Cu -2.20 -6.30 0.00"]}}, "as_the_other_functionals_relaxed_it": {"rev-vdW-DF2": {"lattice_longer_by_percent": 1.3, "bond_from_its_Ge_to_Cu_ang": 2.49}, "vdW-DF2": {"lattice_longer_by_percent": 5.4, "binding": "Its Ge is bonded to 1 Cu of the surface.", "bond_from_its_Ge_to_Cu_ang": 2.57}}, "orbital_levels_from_the_vacuum_eV": {"about": "An empty level within 1.2 eV of the vacuum is left out.", "r²SCAN+rVV10": {"free_adsorbate": {"highest_filled": -5.29, "lowest_empty": -2.21}}}, "runs_below": "They are those on the slab with its adsorbate, and any that ran out of memory. The references' had like inputs, and are left out with their warnings. The first steps were stopped after six on purpose, which the DFT code can call a failure.", "run_times": ["run in the DFT code that needed more memory, 6 runs: 30 to 232 s each on 8 vCPUs (AMD EPYC, Intel Xeon).", "relaxations with a learned potential, and not DFT (163 atoms): 82 s on one shared H100.", "search for poses with the learned potential PET-MAD-S 1.6.0 and D3 (163 atoms): 2,447 s on 16 vCPUs (Intel Xeon).", "r²SCAN+rVV10 first steps from several poses in the DFT code, 3 runs (163 atoms): 1,702 to 3,658 s each on 8 vCPUs (AMD EPYC).", "r²SCAN+rVV10 relaxation, 3 runs (163 atoms): 1,353 to 2,048 s each on 8 vCPUs (AMD EPYC).", "r²SCAN+rVV10 single point, 2 runs (163 atoms): 879 to 1,230 s each on 16 vCPUs (AMD EPYC).", "rev-vdW-DF2 relaxation (163 atoms): 281 s on 8 vCPUs (AMD EPYC).", "rev-vdW-DF2 single point (163 atoms): 77 s on 32 vCPUs (AMD EPYC).", "vdW-DF2 relaxation (163 atoms): 822 s on 16 vCPUs (AMD EPYC).", "vdW-DF2 single point (163 atoms): 200 s on 32 vCPUs (Intel Xeon)."]}